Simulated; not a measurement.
{"formula": "C9H14N2O2S", "space_group": "P-1", "property": "spin–orbit splittings at the band edges", "method": {"name": "r²SCAN with spin–orbit coupling", "program": "dft", "known_error": "In our tests on 11 semiconductors with no atom heavier than tellurium, r²SCAN's split-off energies were typically 5% under the measured ones (in Carrier and Wei, arXiv:cond-mat/0403409), while its gaps are usually too narrow, and its spin splittings have had only one test against measurement (Sakano et al., arXiv:1205.3005)."}, "notes": ["The bands, and so the gap, were made self-consistent with spin–orbit coupling, with no atom moved.", "The crystal has an inversion, which with time reversal keeps every level twofold, so no band's spins are split.", "Coordinates of k are in the reciprocal axes of the conventional cell.", "The remaining notes are on the crystal's structure and ground state.", "In a crystal of molecules, the gap in r²SCAN+rVV10 was typically 35 to 45% narrower than by G₀W₀ in our tests."], "structure": {"cell": {"a": 7.228, "b": 7.491, "c": 10.176, "alpha": 87.11, "beta": 70.86, "gamma": 72.56}, "sites": [["C", "2i", 0.0572, 0.2837, 0.3964], ["C", "2i", 0.1028, 0.1019, 0.8418], ["C", "2i", 0.1401, 0.7219, 0.5663], ["C", "2i", 0.1699, 0.6055, 0.7881], ["C", "2i", 0.1685, 0.3198, 0.2486], ["C", "2i", 0.1808, 0.2497, 0.4874], ["C", "2i", 0.2274, 0.1468, 0.7011], ["C", "2i", 0.2662, 0.7711, 0.4296], ["C", "2i", 0.3252, 0.1425, 0.1658], ["H", "2i", 0.0326, 0.7802, 0.1096], ["H", "2i", 0.0532, 0.9799, 0.8349], ["H", "2i", 0.0811, 0.4541, 0.0818], ["H", "2i", 0.1781, 0.8941, 0.3914], ["H", "2i", 0.1968, 0.0699, 0.9098], ["H", "2i", 0.2509, 0.0371, 0.1604], ["H", "2i", 0.2509, 0.4206, 0.2493], ["H", "2i", 0.2851, 0.2632, 0.7089], ["H", "2i", 0.3179, 0.6569, 0.3508], ["H", "2i", 0.3582, 0.027, 0.6481], ["H", "2i", 0.3903, 0.6825, 0.6337], ["H", "2i", 0.4019, 0.1765, 0.0602], ["H", "2i", 0.4017, 0.7957, 0.4402], ["H", "2i", 0.4414, 0.0843, 0.2154], ["O", "2i", 0.0953, 0.198, 0.6156], ["O", "2i", 0.3554, 0.2646, 0.4494], ["N", "2i", 0.0201, 0.4048, 0.1768], ["N", "2i", 0.2436, 0.6762, 0.6615], ["S", "2i", 0.3225, 0.5313, 0.8869]], "relaxed_in": "r²SCAN+rVV10", "starting_structure": "a measured one from the Crystallography Open Database"}, "values": {"r²SCAN_gap_without_the_coupling_eV": 2.82, "r²SCAN_gap_with_the_coupling_eV": 2.82, "valence_top_at": "near k = (0.54, 0.46, 0.29)", "conduction_bottom_at": "zone-boundary point k = (0.5, 0, 0.5)", "valence_spin_splitting_meV": 0, "valence_spin_splitting_coefficient_α_eV_Å": 0, "conduction_spin_splitting_meV": 0, "conduction_spin_splitting_coefficient_α_eV_Å": 0}, "ground_state": {"method": "r²SCAN+rVV10", "program": "dft", "energy_above_hull_meV_per_atom": 143, "magnetic_order": "none"}, "notes_on_the_results": {"notes": ["Without the coupling, neither edge is a threefold level that lies clear of the other bands, so no split-off energy is given.", "The remaining notes are on the crystal's structure and ground state.", "Its volume ends 5% smaller than in the measured structure from which it began. The calculation leaves out thermal and zero-point expansion."]}, "run_times": {"this_property": ["r²SCAN single point, 2 runs (56 atoms): 5 s (18 k-points) and 12 s (80 k-points) on 16 vCPUs (AMD EPYC).", "r²SCAN single point with band energies, 3 runs (56 atoms, 18 k-points): from 10 s (bands at 15 k-points) to 21 s (bands at 94 k-points) on 16 vCPUs, summing to 42 s.", "r²SCAN+SOC single point with band energies (56 atoms, 18 k-points, with a search for the band edges over many further k-points): 15 s on 16 vCPUs (AMD EPYC).", "Together these used 20 vCPU-minutes."]}}